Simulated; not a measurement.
{"formula": "Ag2CdGeSe4", "space_group": "I-42m", "property": "surface energy and band edges", "of": {"face": "(1 0 1)", "termination": "half a plane of Cd, with Se at 0.80 Å beneath it as cut"}, "method": {"name": "r²SCAN+rVV10 on a slab", "program": "dft"}, "notes": ["The cut leaves half of one plane on each side, and a face that ends in a whole plane can have very different values.", "The cut breaks 5.1 Ag–Se (2.62 Å) and 5.1 Cd–Se (2.67 Å) bonds per nm², for the two new faces together.", "The slab is bare and stoichiometric. A learned potential (PET-OMat) chose its cut and starting positions, from which r²SCAN+rVV10 relaxed it.", "The remaining notes are on the crystal's structure and ground state.", "r²SCAN+rVV10 puts Cu's and Ag's filled d levels too high, so such a compound's gap is typically 0.6 to 1.1 eV too narrow, and can close."], "caution": "Some of these results are doubtful; see the notes after them.", "values": {"surface_energy_J_per_m2": null, "ionisation_energy_eV": null, "electron_affinity_eV": null}, "structure": {"cell": {"a": 5.856, "c": 12.126}, "sites": [["Ag", "4d", 0, 0.5, 0.25], ["Cd", "2a", 0, 0, 0], ["Ge", "2b", 0, 0, 0.5], ["Se", "8i", 0.2286, 0.2286, 0.3812]], "relaxed_in": "r²SCAN+rVV10", "starting_structure": "a calculated one, made by putting other elements into a structure from the Materials Project or the Crystallography Open Database and relaxing it with the learned potential PET-OMat", "slab": {"atoms": 48, "thickness_A": 15.8, "surface_cell": {"a": 5.86, "b": 13.47, "gamma": 90.0}}}, "ground_state": {"method": "r²SCAN+rVV10", "program": "dft", "energy_above_hull_meV_per_atom": 21, "magnetic_order": "none"}, "notes_on_the_results": {"notes": ["More than 3.5 Å below the face, neighbouring atoms move 0.6 Å against each other as the slab relaxes, so it may no longer be a piece of this crystal. So its figures are unreliable, and none is given as a value."], "on_the_method": {"known_error": "None applies, since it gives no value."}}, "run_times": {"this_property": ["The learned potential PET-OMat, first guess at the structure, which DFT may not use (8 atoms): 14 s on 4 vCPUs (AMD EPYC).", "The learned potential PET-OMat, screening and relaxations of candidate slabs, 3 runs (at most 128 atoms): from 89 s (1 face) to 5.5 min (13 faces) on 16 vCPUs (Intel Xeon), summing to 9.0 min.", "r²SCAN+rVV10 relaxation in a fixed cell, 7 runs (cell with vacuum): from 35 s (24 atoms, 16 k-points, 4 steps) to 2.5 min (48 atoms, 6 k-points, 8 steps) on 16 vCPUs (AMD EPYC), summing to 12 min.", "r²SCAN+rVV10 single point, 17 runs: from 19 s (32 atoms, 6 k-points, cell with vacuum) to 8.8 min (96 atoms, 25 k-points, cell with vacuum) on 16 vCPUs (AMD EPYC), summing to 35 min.", "r²SCAN+rVV10 single point, 4 runs: from 32 s (8 atoms, 150 k-points) to 92 s (16 atoms, 105 k-points) on 4 vCPUs (AMD EPYC), summing to 3.6 min.", "r²SCAN+rVV10 single point with band energies, 3 runs (cell with vacuum): from 64 s (32 atoms, 25 k-points, bands at 28 k-points) to 4.3 min (64 atoms, 12 k-points, bands at 17 k-points) on 16 vCPUs (AMD EPYC), summing to 8.1 min.", "r²SCAN+rVV10 single point with band energies, 2 runs (8 atoms, bands at 1 k-point): 17 s (75 k-points) and 21 s (5×5×5 k-mesh) on 4 vCPUs (AMD EPYC).", "HSE06 single point with band energies, 2 runs (8 atoms, 75 k-points): 48 s (bands at 3 k-points) and 49 s (bands at 2 k-points) on 16 vCPUs (AMD EPYC).", "HSE06 single point, 3 runs: from 39 s (8 atoms, 75 k-points) to 26 min (32 atoms, 6 k-points, cell with vacuum) on 16 vCPUs (AMD EPYC), summing to 34 min.", "Together these used 27 vCPU-hours.", "These runs were for 5 cuts of its faces together."]}}